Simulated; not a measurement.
{"series": "Wet etching by water, with 3 further water molecules: Cd(OH)(H₂O)₂ bound to a chalcogen", "what_changes": "the group that leaves", "about": "These values are gathered from the members' own records, and the series may have further members that aren't given here. A pair of members is compared in the methods that have both. The methods disagree on it if two put it in opposite orders, each by more than any stated margin, and it's otherwise too close to tell if one is within that margin. Signs are counted likewise. A percentage is null where the mean size is within the margin. Agreement between methods doesn't show that they're right.", "quantities": [{"quantity": "the free-energy barrier at 25 °C, in kJ/mol, as the largest rise from the separate reactants, their complex or an intermediate", "methods_and_checks": ["Each cluster is a free molecule, whose name gives the bond that breaks after a dash, or as atoms 1 and 2 of its SMILES, and one step's rate isn't a film's etch rate. The functionals' values are def2-TZVPD single points by PySCF 2.15.1, in SMD water unless another continuum is named, on B3LYP-D4's structures, which a learned potential proposed, and with B3LYP-D4's vibrations. Any CCSD(T) is Psi4 1.11's DLPNO, with MP2's correction to the basis limit and ωB97M-V's solvation. The separate reactants are the cluster alone, and the etchant with its waters, each at 1 mol/L but for water, which is pure. Every method's barrier is along the path whose top is the lowest found by ωB97M-V, though it may start from a minimum beside that path, and every method's highest free energy is on that same path, which needn't be the lowest by the other methods. These calculations missed their check against measurements. ωB97M-V's barriers are 13 kJ/mol (17%) off on average for molecules in water, and order 49 of 53 clearly different pairs rightly, but its differences are about as far off as the measured ones are large. Against films' etch rates it's 27 kJ/mol (30%) off for Si, Ge and their compounds, and 44 (54%) too low for metals' oxides. It orders only 24 of 35 clear pairs of films rightly, and wrongly makes nitride faster than silica in dilute HF, and Ge slower than Si in H₂O₂.", "A metal starts with at most four neighbours here, fewer than it has in many solids, and so may react far more easily than its film. Its levels include its uptake of water, which is taken to be fast, so they aren't like for like with a nonmetal's. It can take up only the case's own few waters, which it shares with any second metal, so it may still have too few."], "members": [{"member": "Cd(OH)(H₂O)₂–SH", "note": "Hydrolysis.", "ωB97M-V": 63.4, "PBE0-D3(BJ)": 69.3, "r²SCAN-D4": 62.2, "LC-ωPBE-D3(BJ)": 62.8, "ωB97M-V in C-PCM": 66.6}, {"member": "Cd(OH)(H₂O)₂–SeH", "note": "Hydrolysis.", "ωB97M-V": 55.1, "PBE0-D3(BJ)": 63.6, "r²SCAN-D4": 56.5, "LC-ωPBE-D3(BJ)": 54.5, "ωB97M-V in C-PCM": 64.9}, {"member": "Cd(OH)(H₂O)₂–TeH", "note": "Hydrolysis. Its record lists a doubt.", "ωB97M-V": 58.3, "PBE0-D3(BJ)": 67.6, "r²SCAN-D4": 62.2, "LC-ωPBE-D3(BJ)": 56.7, "ωB97M-V in C-PCM": 68.8}], "agreement": {"margin": 4.0, "all methods": {"on_each_member's_sign": {"agree": 3, "disagree": 0}, "on_each_pair's_order": {"agree": 0, "disagree": 0, "too_close_to_tell": 3}}, "PBE0-D3(BJ) against ωB97M-V": {"on_each_member's_sign": {"agree": 3, "disagree": 0}, "on_each_pair's_order": {"agree": 1, "disagree": 0, "too_close_to_tell": 2}, "mean_difference": 7.9, "mean_absolute_difference_as_percent_of_the_mean_size": 13.4, "mean_absolute_difference_in_changes_between_members_as_percent_of_their_mean_size": 41.0}, "r²SCAN-D4 against ωB97M-V": {"on_each_member's_sign": {"agree": 3, "disagree": 0}, "on_each_pair's_order": {"agree": 1, "disagree": 0, "too_close_to_tell": 2}, "mean_difference": 1.37, "mean_absolute_difference_as_percent_of_the_mean_size": 3.7, "mean_absolute_difference_in_changes_between_members_as_percent_of_their_mean_size": 61.4}, "LC-ωPBE-D3(BJ) against ωB97M-V": {"on_each_member's_sign": {"agree": 3, "disagree": 0}, "on_each_pair's_order": {"agree": 2, "disagree": 0, "too_close_to_tell": 1}, "mean_difference": -0.933, "mean_absolute_difference_as_percent_of_the_mean_size": 1.6, "mean_absolute_difference_in_changes_between_members_as_percent_of_their_mean_size": 12.0}, "ωB97M-V in C-PCM against ωB97M-V": {"on_each_member's_sign": {"agree": 3, "disagree": 0}, "on_each_pair's_order": {"agree": 0, "disagree": 0, "too_close_to_tell": 3}, "mean_difference": 7.83, "mean_absolute_difference_as_percent_of_the_mean_size": 13.3, "mean_absolute_difference_in_changes_between_members_as_percent_of_their_mean_size": 88.0}}}, {"quantity": "the path's highest free energy above the separate reactants at 25 °C, in kJ/mol", "methods_and_checks": ["Each cluster is a free molecule, whose name gives the bond that breaks after a dash, or as atoms 1 and 2 of its SMILES, and one step's rate isn't a film's etch rate. The functionals' values are def2-TZVPD single points by PySCF 2.15.1, in SMD water unless another continuum is named, on B3LYP-D4's structures, which a learned potential proposed, and with B3LYP-D4's vibrations. Any CCSD(T) is Psi4 1.11's DLPNO, with MP2's correction to the basis limit and ωB97M-V's solvation. The separate reactants are the cluster alone, and the etchant with its waters, each at 1 mol/L but for water, which is pure. Every method's barrier is along the path whose top is the lowest found by ωB97M-V, though it may start from a minimum beside that path, and every method's highest free energy is on that same path, which needn't be the lowest by the other methods. These calculations missed their check against measurements. ωB97M-V's barriers are 13 kJ/mol (17%) off on average for molecules in water, and order 49 of 53 clearly different pairs rightly, but its differences are about as far off as the measured ones are large. Against films' etch rates it's 27 kJ/mol (30%) off for Si, Ge and their compounds, and 44 (54%) too low for metals' oxides. It orders only 24 of 35 clear pairs of films rightly, and wrongly makes nitride faster than silica in dilute HF, and Ge slower than Si in H₂O₂.", "A metal starts with at most four neighbours here, fewer than it has in many solids, and so may react far more easily than its film. Its levels include its uptake of water, which is taken to be fast, so they aren't like for like with a nonmetal's. It can take up only the case's own few waters, which it shares with any second metal, so it may still have too few."], "members": [{"member": "Cd(OH)(H₂O)₂–SH", "ωB97M-V": 58.6, "PBE0-D3(BJ)": 57.2, "r²SCAN-D4": 46.9, "LC-ωPBE-D3(BJ)": 60.9, "ωB97M-V in C-PCM": 46.5}, {"member": "Cd(OH)(H₂O)₂–SeH", "ωB97M-V": 49.8, "PBE0-D3(BJ)": 50.7, "r²SCAN-D4": 40.0, "LC-ωPBE-D3(BJ)": 52.2, "ωB97M-V in C-PCM": 43.9}, {"member": "Cd(OH)(H₂O)₂–TeH", "ωB97M-V": 54.2, "PBE0-D3(BJ)": 55.8, "r²SCAN-D4": 46.8, "LC-ωPBE-D3(BJ)": 55.4, "ωB97M-V in C-PCM": 48.4}], "agreement": {"margin": 4.0, "all methods": {"on_each_member's_sign": {"agree": 3, "disagree": 0}, "on_each_pair's_order": {"agree": 0, "disagree": 0, "too_close_to_tell": 3}}, "PBE0-D3(BJ) against ωB97M-V": {"on_each_member's_sign": {"agree": 3, "disagree": 0}, "on_each_pair's_order": {"agree": 2, "disagree": 0, "too_close_to_tell": 1}, "mean_difference": 0.367, "mean_absolute_difference_as_percent_of_the_mean_size": 2.4, "mean_absolute_difference_in_changes_between_members_as_percent_of_their_mean_size": 34.1}, "r²SCAN-D4 against ωB97M-V": {"on_each_member's_sign": {"agree": 3, "disagree": 0}, "on_each_pair's_order": {"agree": 2, "disagree": 0, "too_close_to_tell": 1}, "mean_difference": -9.63, "mean_absolute_difference_as_percent_of_the_mean_size": 17.8, "mean_absolute_difference_in_changes_between_members_as_percent_of_their_mean_size": 48.9}, "LC-ωPBE-D3(BJ) against ωB97M-V": {"on_each_member's_sign": {"agree": 3, "disagree": 0}, "on_each_pair's_order": {"agree": 2, "disagree": 0, "too_close_to_tell": 1}, "mean_difference": 1.97, "mean_absolute_difference_as_percent_of_the_mean_size": 3.6, "mean_absolute_difference_in_changes_between_members_as_percent_of_their_mean_size": 13.6}, "ωB97M-V in C-PCM against ωB97M-V": {"on_each_member's_sign": {"agree": 3, "disagree": 0}, "on_each_pair's_order": {"agree": 1, "disagree": 0, "too_close_to_tell": 2}, "mean_difference": -7.93, "mean_absolute_difference_as_percent_of_the_mean_size": 14.6, "mean_absolute_difference_in_changes_between_members_as_percent_of_their_mean_size": 71.6}}}, {"quantity": "the free energy of the whole reaction with the neutral reagent, between separate molecules with no explicit water at 25 °C, in kJ/mol", "methods_and_checks": ["Each cluster is a free molecule, whose name gives the bond that breaks after a dash, or as atoms 1 and 2 of its SMILES, and one step's rate isn't a film's etch rate. The functionals' values are def2-TZVPD single points by PySCF 2.15.1, in SMD water unless another continuum is named, on B3LYP-D4's structures, which a learned potential proposed, and with B3LYP-D4's vibrations. Any CCSD(T) is Psi4 1.11's DLPNO, with MP2's correction to the basis limit and ωB97M-V's solvation. The separate reactants are the cluster alone, and the etchant with its waters, each at 1 mol/L but for water, which is pure.", "Against eight measured equilibria, ωB97M-V's net reactions are 28 kJ/mol (109%) too favourable for the four in which HF replaces a borate's OH, and 6 (47%) off on average for the rest."], "members": [{"member": "Cd(OH)(H₂O)₂–SH", "ωB97M-V": 68.5, "PBE0-D3(BJ)": 75.3, "r²SCAN-D4": 68.2, "LC-ωPBE-D3(BJ)": 67.4, "CCSD(T)": 67.7, "ωB97M-V in C-PCM": 73.2}, {"member": "Cd(OH)(H₂O)₂–SeH", "ωB97M-V": 86.1, "PBE0-D3(BJ)": 94.0, "r²SCAN-D4": 85.1, "LC-ωPBE-D3(BJ)": 86.3, "CCSD(T)": 86.3, "ωB97M-V in C-PCM": 93.1}, {"member": "Cd(OH)(H₂O)₂–TeH", "ωB97M-V": 99.8, "PBE0-D3(BJ)": 109.5, "r²SCAN-D4": 99.2, "LC-ωPBE-D3(BJ)": 100.2, "CCSD(T)": 100.5, "ωB97M-V in C-PCM": 108.7}], "agreement": {"margin": 4.0, "all methods": {"on_each_member's_sign": {"agree": 3, "disagree": 0}, "on_each_pair's_order": {"agree": 3, "disagree": 0}}, "PBE0-D3(BJ) against ωB97M-V": {"on_each_member's_sign": {"agree": 3, "disagree": 0}, "on_each_pair's_order": {"agree": 3, "disagree": 0}, "mean_difference": 8.13, "mean_absolute_difference_as_percent_of_the_mean_size": 9.6, "mean_absolute_difference_in_changes_between_members_as_percent_of_their_mean_size": 9.3}, "r²SCAN-D4 against ωB97M-V": {"on_each_member's_sign": {"agree": 3, "disagree": 0}, "on_each_pair's_order": {"agree": 3, "disagree": 0}, "mean_difference": -0.633, "mean_absolute_difference_as_percent_of_the_mean_size": 0.7, "mean_absolute_difference_in_changes_between_members_as_percent_of_their_mean_size": 2.2}, "LC-ωPBE-D3(BJ) against ωB97M-V": {"on_each_member's_sign": {"agree": 3, "disagree": 0}, "on_each_pair's_order": {"agree": 3, "disagree": 0}, "mean_difference": -0.167, "mean_absolute_difference_as_percent_of_the_mean_size": 0.7, "mean_absolute_difference_in_changes_between_members_as_percent_of_their_mean_size": 4.8}, "CCSD(T) against ωB97M-V": {"on_each_member's_sign": {"agree": 3, "disagree": 0}, "on_each_pair's_order": {"agree": 3, "disagree": 0}, "mean_difference": 0.0333, "mean_absolute_difference_as_percent_of_the_mean_size": 0.7, "mean_absolute_difference_in_changes_between_members_as_percent_of_their_mean_size": 4.8}, "ωB97M-V in C-PCM against ωB97M-V": {"on_each_member's_sign": {"agree": 3, "disagree": 0}, "on_each_pair's_order": {"agree": 3, "disagree": 0}, "mean_difference": 6.87, "mean_absolute_difference_as_percent_of_the_mean_size": 8.1, "mean_absolute_difference_in_changes_between_members_as_percent_of_their_mean_size": 13.4}}}]}